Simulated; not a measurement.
{"formula": "MnIn2PuO8", "space_group": "Cmmm", "property": "refractive index and optical absorption", "method": {"name": "r²SCAN by independent particles, moved to HSE06's gap, without excitons, local fields, phonons or spin–orbit coupling", "program": "dft", "known_error": "We have no test on magnets, and in our tests on 54 other crystals with direct gaps over 1.2 eV, it missed the refractive index measured below the gap by 3% on average."}, "notes": ["Spin–orbit coupling, which is left out, splits a partly filled f shell, and may change the gap and this spectrum markedly.", "HSE06 can hold up moments and open a false gap in a compound that is really a metal, as many with one d electron or a mixed valence are.", "The onsets share the error of HSE06's gap. We have no test on such magnets, and in our tests on four magnetic dioxides of actinides HSE06 missed the measured gap by 0.3 eV on average.", "Coordinates of k are in the reciprocal axes of the conventional cell.", "The remaining notes are on the crystal's structure and ground state.", "A partly filled 5f shell has several states in r²SCAN, and a calculation can end in one that is up to 0.1 eV per atom above the lowest, with another gap and another ranking of the magnetic orders.", "r²SCAN puts the filled 5f levels of plutonium too high and the empty ones too low, so the real gap may be much wider than r²SCAN's, as it was by 1.5 to 2 eV in our tests of three dioxides.", "r²SCAN can choose the wrong magnetic order, or give one to a crystal that really has none."], "caution": "Some of these results are doubtful; see the notes after them.", "structure": {"cell": {"a": 6.694, "b": 6.903, "c": 6.376}, "sites": [["Mn", "2a", 0, 0, 0], ["In", "4l", 0, 0.5, 0.2348], ["Pu", "2d", 0, 0, 0.5], ["O", "4g", 0.2808, 0, 0], ["O", "4h", 0.3031, 0, 0.5], ["O", "8n", 0, 0.1784, 0.2342]], "relaxed_in": "r²SCAN", "starting_structure": "a calculated one from the Alexandria database"}, "values": {"refractive_index_at_long_wavelengths": 2.46, "electronic_permittivity": 6.04, "refractive_index_at_589_nm": 2.78, "refractive_index_at_589_nm_by_polarisation": {"along a": 2.69, "along b": 2.5, "along c": 3.11}, "birefringence_at_long_wavelengths": 0.466, "birefringence_at_589_nm": 0.613, "abbe_number": null, "onset_of_direct_absorption_at_1_per_μm_eV": 2.2, "onset_above_band_gap_eV": 0.31, "onset_of_direct_absorption_at_10_per_μm_eV": 2.65, "direct_absorption_at_589_nm_per_μm": 0.15, "efficiency_of_an_ideal_solar_cell_0.5_μm_thick_by_direct_absorption_percent": 16.1}, "ground_state": {"method": "r²SCAN", "program": "dft", "energy_above_hull_meV_per_atom": 99, "magnetic_order": "ferromagnetic"}, "notes_on_the_results": {"notes": ["Every transition is moved up by 1.24 eV, which makes the least direct gap 1.92 eV, as in HSE06. The band gap in HSE06 is 1.89 eV, and without phonons nothing is absorbed between the two.", "The transition across r²SCAN's least direct gap, at the zone-boundary point k = (0, 1, 0.5), is forbidden or nearly so: its Kane energy 2|p|²/m is under 0.01 eV. The first transition at that point whose mean Kane energy is 1 eV or more lies 1.30 eV higher.", "Some polarisation reaches 1 per μm at 2.14 eV, and at 2.34 eV all of them do, a spread of 0.20 eV. By axis, it is first reached at 2.34 eV along a, 2.14 eV along b and 2.18 eV along c.", "Up to 9 eV, the mean ε₂, smoothed by 0.1 eV, has peaks of 6.3 at 5.5 eV, 4.9 at 6.8 eV and 3.7 at 8.1 eV.", "Light of 589 nm lies above the direct gap, so the index there is the real part of a complex one, which we haven't tested and which can change fast with the wavelength. The mean index rises by 0.2264 from 656 to 486 nm, for an Abbe number of 7.9, which doesn't count, since the crystal absorbs at or near those wavelengths.", "Sunlight (AM1.5G) offers 17.3 mA/cm² above the band gap of 1.89 eV, of which a film 500 nm thick on a mirror, with no reflection at its front, absorbs 11.1. With only the radiative loss of a perfect absorber with that gap, a film's efficiency would be 16.1%. That is as uncertain as the absorption near the edge.", "The shift exceeds the gap that it corrects, so the strength of the absorption near the edge is uncertain. Where that absorption is strong, the index is uncertain too, even at long wavelengths. In a magnet one shift for all transitions is crude, and those within an ion's own shell, which colour many such crystals, are missing. With Pu, spin–orbit coupling could lower the edge by anything from almost nothing to about 1.2 eV, and no value from this spectrum is corrected for that. If p, d or f levels of Pu form a band edge, spin–orbit coupling mixes them, which can brighten a weak or forbidden transition, though not one that parity forbids, and can shrink the spread between polarisations. r²SCAN misplaces the f levels of Pu, so the transitions from or to them are unreliable.", "The remaining notes are on the crystal's structure and ground state.", "The ground state's moments on plutonium are the spins alone, without the orbital moments that spin–orbit coupling brings. The real moments on plutonium, and their order, may be quite different, or they may vanish."]}, "run_times": {"this_property": ["HSE06 single point with band energies, 2 runs (12 atoms, 54 k-points, bands at 6 k-points, spin-polarised): 91 s to 1.8 min each on 16 vCPUs (AMD EPYC).", "PBEsol+U single point, 10 runs (12 atoms, 3×3×3 k-mesh, spin-polarised): 5 to 29 s each on 4 vCPUs (AMD EPYC), summing to 2.0 min.", "PBEsol+U search for the lowest filling of the orbitals (12 atoms, 3×3×3 k-mesh, spin-polarised, light settings): 53 s on 4 vCPUs (AMD EPYC).", "r²SCAN single point with independent-particle optics, 2 runs (12 atoms, 256 k-points, spin-polarised): 46 s (1 k-point for the optics, 33 empty bands) and 4.5 min (51 empty bands, k·p interpolation between the k-points) on 4 vCPUs (AMD EPYC).", "Together these used 85 vCPU-minutes."]}}